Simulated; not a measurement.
{"formula": "CaLa2Mg", "space_group": "P4mm", "property": "electric field gradients and quadrupole couplings", "method": {"name": "r²SCAN", "program": "dft", "known_error": "In our tests on 74 crystals, none a known magnet or with a U, 83 quadrupole couplings lay typically 10% from the measured ones, but small ones can be far off, and in four salts with nearly degenerate d orbitals Fe's Mössbauer splittings were mostly 1.6 to 3 times too large."}, "notes": ["The gradients are for atoms at rest. Vzz is the tensor's principal value of largest size. A coupling is the size of eQVzz/h, for the isotope's tabulated quadrupole moment Q (Stone, IAEA, INDC(NDS)-0833, 2021). A site's number counts its element's sites in the structure's order."], "caution": "Some of these results are doubtful; see the notes after them.", "values": {"sites": {"Ca": {"Vzz_1e21_V_per_m2": -0.47, "asymmetry": 0.01, "isotope": "43Ca", "quadrupole_coupling_size_MHz": 0.462, "highest_NQR_line_MHz": 0.099}, "La1": {"Vzz_1e21_V_per_m2": -1.6, "asymmetry": 0.14, "Vzz_axis": "at 47° to its shortest bond (to Mg)", "isotope": "139La", "quadrupole_coupling_size_MHz": 7.96, "highest_NQR_line_MHz": 1.7}, "La2": {"Vzz_1e21_V_per_m2": -3.34, "asymmetry": 0.05, "Vzz_axis": "along c", "isotope": "139La", "quadrupole_coupling_size_MHz": 16.7, "highest_NQR_line_MHz": 3.57}, "Mg": {"Vzz_1e21_V_per_m2": -0.24, "asymmetry": 0.03, "isotope": "25Mg", "quadrupole_coupling_size_MHz": 1.13, "highest_NQR_line_MHz": 0.34}}}, "structure": {"cell": {"a": 3.806, "c": 9.839}, "sites": [["Ca", "1a", 0, 0, 0], ["La", "1a", 0, 0, 0.4452], ["La", "1b", 0.5, 0.5, 0.7027], ["Mg", "1b", 0.5, 0.5, 0.2193]], "relaxed_in": "r²SCAN", "starting_structure": "a calculated one from the Alexandria database"}, "ground_state": {"method": "r²SCAN", "program": "dft", "energy_above_hull_meV_per_atom": 43, "magnetic_order": "antiferromagnetic"}, "notes_on_the_results": {"notes": ["The run for the nuclei lost most of the crystal's weak moments, so its values aren't those of the magnetic state.", "At La1, a coarser mesh of k-points changes the gradient by 6%.", "At Ca and Mg, a coarser mesh of k-points may change the gradient by up to a quarter, or by 0.04 × 10²¹ V/m² where it is small.", "The remaining notes are on the crystal's structure and ground state.", "DFT often gives a metal weak moments that the real one lacks, so this one's may not be real."]}, "run_times": {"this_property": ["r²SCAN single point with electric field gradients, 2 runs (8 atoms, spin-polarised): 3.4 min (650 k-points) and 5.9 min (1,386 k-points) on 16 vCPUs (AMD EPYC)."]}}